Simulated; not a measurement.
{"material": "amorphous Ta₅₃Ti₄₇ oxide", "family": "amorphous high-κ oxides", "design": {"base": "Ta", "second": "Ti", "second_percent": 47, "third": null, "third_percent": 0, "fourth": null, "fourth_percent": 0, "nitrogen": 0}, "nominal_atomic_percent": {"O": 69.37, "Ta": 16.23, "Ti": 14.4}, "method": "One cell of this glass, which learned potentials quenched from the melt and DFT then relaxed. One cell's values scatter about the glass's. Springs kept the hot anions from pairing. So fast a quench leaves more disorder than a real glass has, and the composition may really crystallise or unmix. VASP then calculated the cells in r²SCAN+rVV10 at one k-point, without spin. A cell counts as relaxed if no force is over 0.15 eV/Å. A learned potential proposes how the ions follow a strain or a field, and directions in which it slides are pinned. That can leave one cell's modulus a fifth too high. The moduli are Voigt's averages, an upper bound. Neighbours are counted within 1.32 times the cation's usual distance to its three nearest anions, and their means are over the cations. The mean bond length averages each kind of bond's median. The formation energy is from the elements' crystals and molecules, whose runs had their own cutoff and k-meshes, with no correction. The electrons' responses are plain r²SCAN's. The spectrum is of independent electrons on a finer mesh, with the empty bands raised by HSE06's shift. Tauc's line is fitted where α is 30,000 to 200,000 per cm, and no gap is given where it ends well below the cells' lowest transitions. The index is at 633 nm, from ε∞ in a finite field, with that spectrum's dispersion.", "check_against_measurements": {"summary": "Against measurements on dense films and bulk glasses of oxides and oxynitrides, this method's mean error, and its root-mean-square error in a change, were: density 1% low and 5% (45 cases); Young's modulus 18% low and 21% (29 cases); index 1% high and 3% (34 cases); dielectric constant κ 3% low and 37% (76 cases); Tauc gap 13% low and 23% (31 cases, and 1 with no value). Over amorphous materials of all sorts, they were 1% high and 2% for 50 bond lengths, and 1% high and 13% for 53 coordination numbers. No formation energy or thermal conductivity was compared.", "properties": {"density": {"bar": "met", "least_change_taken_as_resolved": "12%"}, "Young's modulus": {"bar": "missed, with an error in a change of 21% (23% among films), against a bar of 11% and 64% for predicting no change", "least_change_taken_as_resolved": "26%"}, "refractive index": {"bar": "missed, with an error in a change of 4.1% among films, against a bar of 3.5% and 19% for predicting no change", "least_change_taken_as_resolved": "7%"}, "dielectric constant κ": {"bar": "missed, with an error in a change of 37% (45% among films), against a bar of 15% and 90% for predicting no change", "least_change_taken_as_resolved": "57%"}, "Tauc gap": {"bar": "missed, with an error in a change of 23%, against a bar of 9% and 39% for predicting no change", "least_change_taken_as_resolved": "26%"}, "mean bond length": {"bar": "missed, with an error in a change of 2.7% among films, against a bar of 2% and 22% for predicting no change", "least_change_taken_as_resolved": "4%"}, "mean coordination number": {"bar": "missed, with an error in a change of 13% (15% among films), against a bar of 10% and 69% for predicting no change", "least_change_taken_as_resolved": "17%"}}}, "atoms_in_the_cell": {"O": 68, "Ta": 16, "Ti": 14}, "density_g_per_cm3": 6.352, "youngs_modulus_gpa": 108.02, "mean_coordination": 5.667, "mean_bond_length_angstrom": 1.947, "formation_energy_ev_per_atom": -3.136, "static_dielectric_constant": 23.748, "refractive_index": 2.26, "tauc_gap_ev": 4.31, "bulk_modulus_gpa": 98.804, "shear_modulus_gpa": 40.985, "electronic_dielectric_constant": 4.857, "hse06_gap_between_levels_at_gamma_ev": 4.461, "failures": [], "structure_from_the_learned_potential": {"cubic_cell_side_angstrom": 10.706, "positions_angstrom": {"O": [[1.308, 3.079, 7.321], [5.83, 9.897, 9.663], [9.995, 4.736, 10.165], [9.748, 10.651, 2.348], [5.953, 0.56, 5.447], [10.187, 3.294, 5.458], [0.492, 2.804, 2.491], [0.431, 0.487, 0.422], [8.744, 0.825, 5.674], [10.246, 2.084, 9.168], [10.485, 8.911, 6.763], [5.375, 6.035, 6.085], [2.498, 1.753, 1.571], [3.703, 7.629, 8.495], [9.931, 9.878, 9.374], [3.479, 4.924, 4.242], [4.475, 1.646, 0.118], [2.317, 2.281, 4.979], [8.595, 4.507, 3.586], [3.625, 9.993, 0.218], [8.71, 7.055, 2.43], [8.201, 8.606, 0.357], [10.165, 8.707, 4.178], [0.336, 5.585, 2.029], [9.889, 5.002, 7.712], [10.531, 7.246, 9.215], [1.8, 5.415, 8.722], [4.461, 9.995, 3.294], [5.871, 4.213, 4.348], [5.303, 6.132, 0.175], [6.254, 5.805, 2.57], [2.246, 9.348, 5.361], [8.153, 8.998, 5.874], [2.514, 1.315, 9.302], [3.667, 10.17, 7.66], [0.082, 8.315, 1.355], [0.613, 0.608, 7.219], [10.446, 6.306, 4.859], [1.56, 7.617, 3.642], [3.993, 7.726, 5.021], [1.637, 9.315, 9.141], [4.574, 1.942, 3.361], [2.419, 6.979, 0.116], [3.943, 7.119, 2.666], [9.118, 3.024, 1.131], [5.587, 8.515, 6.92], [8.144, 7.519, 7.991], [0.227, 0.722, 4.301], [7.822, 5.635, 6.025], [6.027, 8.381, 1.417], [8.192, 0.411, 0.254], [7.226, 2.036, 3.369], [1.364, 3.496, 10.56], [4.362, 3.886, 9.693], [2.135, 10.269, 2.617], [5.601, 1.333, 8.141], [5.882, 0.365, 1.624], [7.366, 2.988, 9.518], [6.52, 7.513, 4.381], [3.391, 4.437, 1.38], [7.758, 5.96, 10.459], [7.992, 10.694, 7.978], [4.691, 3.31, 6.399], [7.484, 10.04, 3.467], [6.445, 5.037, 8.285], [1.868, 7.38, 6.924], [6.476, 3.748, 1.132], [7.444, 2.979, 6.617]], "Ta": [[0.566, 4.058, 8.719], [9.085, 10.226, 4.358], [8.723, 2.093, 10.314], [9.779, 9.646, 0.611], [4.375, 0.354, 9.165], [3.991, 3.191, 4.679], [0.802, 0.951, 2.392], [5.038, 6.223, 4.126], [3.857, 0.345, 1.677], [7.21, 6.93, 1.34], [7.062, 1.167, 6.814], [6.075, 4.481, 10.1], [1.914, 7.349, 9.017], [6.961, 7.509, 6.193], [0.673, 1.955, 5.835], [0.932, 0.329, 9.056]], "Ti": [[6.66, 9.844, 0.505], [3.191, 3.042, 0.201], [10.57, 7.144, 2.887], [9.177, 6.137, 9.051], [9.024, 9.147, 7.741], [3.049, 8.775, 3.781], [6.101, 0.605, 3.583], [0.856, 8.032, 5.54], [7.069, 3.776, 2.909], [9.332, 4.933, 5.198], [0.05, 4.059, 1.184], [6.238, 4.426, 6.608], [3.712, 6.204, 1.095], [3.713, 8.489, 6.86]]}}, "structure_relaxed_by_dft": {"cubic_cell_side_angstrom": 10.675, "positions_angstrom": {"O": [[1.341, 3.059, 7.223], [5.889, 9.914, 9.6], [9.971, 4.746, 10.046], [9.747, 10.545, 2.35], [5.994, 0.59, 5.458], [10.144, 3.269, 5.432], [0.415, 2.777, 2.452], [0.457, 0.425, 0.418], [8.866, 0.876, 5.739], [10.334, 2.045, 9.02], [10.405, 8.881, 6.784], [5.315, 6.097, 6.14], [2.497, 1.761, 1.561], [3.696, 7.591, 8.461], [9.912, 9.895, 9.356], [3.43, 4.958, 4.244], [4.52, 1.652, 0.142], [2.262, 2.27, 4.877], [8.532, 4.484, 3.644], [3.675, 9.958, 0.221], [8.62, 6.931, 2.443], [8.164, 8.492, 0.398], [10.001, 8.622, 4.255], [0.225, 5.478, 1.997], [9.868, 4.978, 7.596], [10.515, 7.209, 9.199], [1.827, 5.357, 8.66], [4.438, 10.012, 3.341], [5.823, 4.266, 4.431], [5.347, 6.082, 0.163], [6.125, 5.805, 2.597], [2.176, 9.343, 5.342], [8.007, 9.191, 5.986], [2.556, 1.367, 9.331], [3.581, 10.182, 7.686], [0.043, 8.196, 1.399], [0.737, 0.544, 7.177], [10.401, 6.231, 4.862], [1.485, 7.606, 3.66], [3.947, 7.758, 5.033], [1.641, 9.228, 9.188], [4.583, 1.993, 3.346], [2.452, 6.887, 0.134], [3.882, 7.156, 2.688], [9.198, 2.75, 0.76], [5.524, 8.56, 6.928], [8.137, 7.608, 7.978], [0.235, 0.669, 4.254], [7.76, 5.705, 6.035], [5.953, 8.305, 1.414], [8.17, 0.273, 0.352], [7.221, 2.052, 3.395], [1.357, 3.487, 10.503], [4.403, 3.85, 9.663], [2.142, 10.223, 2.578], [5.593, 1.345, 8.044], [5.878, 0.355, 1.646], [7.322, 2.88, 9.436], [6.497, 7.543, 4.413], [3.419, 4.41, 1.382], [7.758, 5.942, 10.359], [8.121, 0.395, 8.192], [4.6, 3.337, 6.407], [7.476, 10.025, 3.458], [6.481, 5.033, 8.255], [1.813, 7.383, 6.927], [6.657, 3.83, 1.136], [7.432, 3.067, 6.511]], "Ta": [[0.57, 4.009, 8.631], [9.081, 10.221, 4.354], [8.674, 1.763, 9.958], [9.754, 9.552, 0.622], [4.416, 0.395, 9.142], [3.926, 3.214, 4.663], [0.79, 0.945, 2.346], [4.984, 6.27, 4.155], [3.861, 0.355, 1.685], [7.143, 6.854, 1.291], [7.131, 1.269, 6.782], [6.146, 4.416, 10.043], [1.914, 7.277, 9.013], [6.915, 7.557, 6.234], [0.642, 1.907, 5.799], [1.019, 0.301, 9.024]], "Ti": [[6.617, 9.772, 0.538], [3.195, 3.03, 0.178], [10.457, 6.986, 2.877], [9.155, 6.12, 8.97], [8.99, 9.251, 7.719], [2.994, 8.766, 3.747], [6.098, 0.614, 3.608], [0.833, 8.0, 5.506], [7.014, 3.8, 2.974], [9.273, 4.908, 5.29], [10.646, 3.946, 1.065], [6.132, 4.46, 6.575], [3.768, 6.173, 1.12], [3.658, 8.51, 6.865]]}}, "run_times": ["melt and quench on the learned potential PET-MAD-S 1.6 (with VASP's single points, to correct its pressure), 6 runs (98 to 101 atoms): 5,192 to 10,339 s each on 4 vCPUs (AMD EPYC).", "r²SCAN+rVV10 relaxation in VASP, 6 runs (98 to 101 atoms): 1,023 to 1,956 s each on 16 vCPUs (AMD EPYC).", "r²SCAN response to a field in VASP, 4 runs (98 to 101 atoms): 1,906 to 3,071 s each on 16 vCPUs (AMD EPYC).", "r²SCAN+rVV10 force constants in VASP, 4 runs (98 to 101 atoms): 515 to 1,250 s each on 16 vCPUs (AMD EPYC).", "r²SCAN+rVV10 elastic constants in VASP, 6 runs (98 to 101 atoms): 950 to 1,546 s each on 16 vCPUs (AMD EPYC).", "HSE06 levels in VASP, 4 runs (98 to 101 atoms): 193 to 341 s each on 16 vCPUs (AMD EPYC, Intel Xeon).", "r²SCAN optical spectrum in VASP, 4 runs (98 to 101 atoms): 509 to 967 s each on 16 vCPUs (AMD EPYC, Intel Xeon).", "r²SCAN response to a field in VASP (again, by damped steps, as the Born charges had missed their sum rule) (98 atoms): 3,509 s on 16 vCPUs (AMD EPYC)."]}